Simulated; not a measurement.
{"fragment": "P", "formula": "P", "face": "C54-TiSi₂(111)", "about": "Part of a survey of atoms and small clusters of C, B, Si and P, some with N or O, which a precursor or co-reactant might leave in the thermal atomic layer deposition of TiSi2 on itself. The slab was cut from the crystal at rev-vdW-DF2's lattice (a = 4.805, b = 8.267, c = 8.541 Å), and is 6.9 Å thick, with its lowest 42% of atoms held and Si outermost. In rev-vdW-DF2 it had the lowest surface energy of 26 endings of 9 low-index faces that aren't polar, each in its smallest cell, at chemical potentials midway between those of the film's equilibria with its two neighbouring solids. In rev-vdW-DF2's tests of this slab with Cl, CO and an adatom, a finer k-mesh than the energies' moved an energy of adsorption by up to 0.01 eV (1.1%), a wider cell (where the site was the same) by 0.006 eV (0.5%), and more held layers by 0.04 eV (3.5%), where the percentages are of those energies' mean size. The film is taken to be this form of the crystal, though it may grow in another, or be amorphous.", "method": "Plane-wave PAW DFT. rev-vdW-DF2 made the structures and vibrations, from starts that learned potentials proposed, and r²SCAN+rVV10, optB88-vdW and RPBE are single points on those structures. optB88-vdW is close kin to rev-vdW-DF2, so their agreement shows little, and RPBE has no dispersion, so it binds large fragments too weakly. A star marks what is adsorbed. Each fragment is alone in its cell on a clean face, where a film that grows is crowded and rough. Energies are electronic, with no zero-point energy unless they say so. The slab is Ti24Si48, with its lowest 30 atoms held, in a cell of 1.36 nm² by 22.5 Å, with a dipole correction. Its k-mesh is 2×2 shifted for structures and 3×3 for energies, which are extrapolated from a Gaussian smearing of 0.2 eV. Each energy had a search for lower electronic states. rev-vdW-DF2's also tested for a magnet, and the other methods have spin only where it found one. Free molecules and solids were relaxed in rev-vdW-DF2 too, in cells and meshes of their own, and each method has one cutoff for them and the slab. Atoms count as bonded within 1.22 times the sum of their covalent radii plus 0.1 Å, and hollows of different stacking aren't told apart. Wavenumbers are with the slab held still, so by the reduced mass the stretch of a bond to one of its atoms is too low, by up to about half where that atom is much the lighter.", "search": "The learned potential PET-MAD relaxed 32 starts, which were made by docking it at random sites. Another learned potential relaxed 48 more starts. DFT relaxed 3 of the proposed structures.", "known_errors": ["Against 9 binding energies of H, O and small molecules on Ru, Rh and Ir, derived from measurements, the mean absolute error was 0.33 eV (29% of the mean size) in rev-vdW-DF2, 0.49 (43%) in r²SCAN+rVV10, 0.33 (29%) in optB88-vdW and 0.29 (25%) in RPBE. In rev-vdW-DF2, all of them were too strong. RPBE's error is mostly that of NH₃ and two alkanes, which it binds too weakly or not at all. In rev-vdW-DF2, 7 differences between them of over 0.2 eV (0.61 on average) were 25% off, and 100% had the right sign. So rev-vdW-DF2 missed our pass mark (0.2 eV and 25%, with differences under 50% off and 85% right in sign). Trends between faces are barely tested. No measured case had a halogen, a precursor or a large ligand, or was on Mo or a compound.", "No measured case had B, Si, P, a bare cluster or a C–C scission, and the error in an energy of formation grows with each atom.", "A random 75 early fragments were searched again, about three times as hard and from another seed. In rev-vdW-DF2 that found a state over 0.1 eV lower (3% of a mean formation energy) in 6 of them, by at most 0.8 eV. The larger ones among them had had about 50 to 65 starts on PET-MAD, where later ones have 112."], "formation_energy_eV": {"reaction": "PH3(g) → P* + 1.5 H2(g)", "rev-vdW-DF2": -0.83, "r²SCAN+rVV10": -0.77, "optB88-vdW": -0.76, "RPBE": -0.46, "range": "0.37 eV, 52% of their mean size (0.07 eV without RPBE)", "signs": "agree"}, "in_rev-vdW-DF2": {"bonded": "P to 2 Si and 2 Ti", "bonds_to_the_slab_Å": {"P1–Si(s)": [2.26, 2.27], "P1–Ti(s)": [2.6, 2.74]}, "bader_charge_e": -1.16, "work_function_eV": {"clean": 4.68, "with_it": 4.77}, "d_band_centre_of_the_bonded_atoms_when_clean_eV": 1.08, "largest_move_of_a_slab_atom_Å": 0.18, "wavenumbers_cm-1": "121 265 303", "poses_and_their_eV_above_it_on_the_structures_mesh": [["P to 2 Si and 2 Ti", 0.0], ["P to 2 Si and 1 Ti", 0.13], ["P to 2 Si and 2 Ti", 0.17]], "structure_Å": "P1 0.00 0.00 0.76; Ti(s) 1.06 0.63 -1.68; Ti(s) -1.96 -0.08 -0.95; Si(s) -0.04 -1.71 -0.72; Si(s) -0.65 2.08 0.16"}, "run_times": ["a search for a fragment's poses with the learned potential PET-MAD (73 atoms): 81 s on 16 vCPUs (Intel Xeon).", "relaxations with a learned potential, and not DFT (73 atoms): 5 s on one shared H100.", "rev-vdW-DF2 relaxation of a slab, 4 runs (72 to 73 atoms): 25 to 113 s each on 16 vCPUs (AMD EPYC, Intel Xeon).", "rev-vdW-DF2 single point on a slab, with a search for lower electronic states, 3 runs (72 to 73 atoms): 15 to 319 s each on 16 vCPUs (AMD EPYC, Intel Xeon).", "r²SCAN+rVV10 single point on a slab, with a search for lower electronic states, 2 runs (72 to 73 atoms): 68 to 92 s each on 16 vCPUs (AMD EPYC).", "optB88-vdW single point on a slab, with a search for lower electronic states, 2 runs (72 to 73 atoms): 23 to 85 s each on 16 vCPUs (AMD EPYC, Intel Xeon).", "RPBE single point on a slab, with a search for lower electronic states, 2 runs (72 to 73 atoms): 26 to 31 s each on 16 vCPUs (AMD EPYC).", "rev-vdW-DF2 force constants of an adsorbate by finite differences in the DFT code (73 atoms): 70 s on 16 vCPUs (AMD EPYC)."]}